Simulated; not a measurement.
{"formula": "ZnIn2TeSe3", "space_group": "P1", "property": "surface energy and band edges", "of": {"face": "(0 0 1)", "terminations": ["In, with 2 Se at 1.36 Å beneath it as cut", "Te, with Se at 0.13 Å beneath it as cut"]}, "method": {"name": "r²SCAN+rVV10 on a slab", "program": "dft"}, "notes": ["The cut breaks 2.9 In–Se (2.60 Å) and 2.9 In–Te (2.78 Å) bonds per nm², for the two new faces together.", "The slab's two sides differ, so its energy and stress are their means, and any pair of numbers is in the order of the terminations.", "The slab is bare and stoichiometric. A learned potential (PET-OMat) chose its cut.", "The values leave out spin–orbit coupling.", "The remaining notes are on the crystal's structure and ground state.", "The gap in r²SCAN+rVV10 is typically 20 to 30% too narrow, by our tests."], "caution": "Some of these results are doubtful; see the notes after them.", "values": {"mean_surface_energy_J_per_m2": null, "ionisation_energy_eV": null, "electron_affinity_eV": null}, "structure": {"cell": {"a": 5.817, "b": 5.836, "c": 7.105, "alpha": 113.3, "beta": 113.18, "gamma": 90.82}, "sites": [["Zn", "1a", 0, 0, 0], ["In", "1a", 0.2588, 0.7745, 0.5139], ["In", "1a", 0.4881, 0.5154, 0.0026], ["Te", "1a", 0.8619, 0.3536, 0.2822], ["Se", "1a", 0.0892, 0.1414, 0.7466], ["Se", "1a", 0.385, 0.9214, 0.26], ["Se", "1a", 0.6464, 0.6243, 0.7455]], "relaxed_in": "r²SCAN+rVV10", "starting_structure": "a calculated one from the Open Quantum Materials Database", "slab": {"atoms": 28, "thickness_A": 23.5, "surface_cell": {"a": 5.82, "b": 5.84, "gamma": 90.8}}}, "ground_state": {"method": "r²SCAN+rVV10", "program": "dft", "energy_above_hull_meV_per_atom": 9, "magnetic_order": "none"}, "notes_on_the_results": {"notes": ["As cut, the slab has an electric field inside, from a polar cut or from charge that passes between its sides, and it wasn't relaxed. Another termination of this face needn't have one. Such a field tilts a slab's levels, and makes its energy depend on its thickness. So its figures are unreliable, and none is given as a value."], "on_the_method": {"known_error": "None applies, since it gives no value."}}, "run_times": {"this_property": ["The learned potential PET-OMat, first guess at the structure, which DFT may not use (7 atoms): 10 s on 4 vCPUs (AMD EPYC).", "The learned potential PET-OMat, screening and relaxations of candidate slabs, 6 runs (at most 128 atoms): from 55 s (1 face) to 4.2 min (14 faces) on 16 vCPUs (AMD EPYC), summing to 10 min.", "r²SCAN+rVV10 single point, 34 runs: from 9 s (14 atoms, 40 k-points) to 4.7 min (56 atoms, 50 k-points, cell with vacuum) on 16 vCPUs (AMD EPYC), summing to 41 min.", "r²SCAN+rVV10 single point, 6 runs (7 atoms): from 10 s to 13 s (both of those: 60 k-points) on 4 vCPUs (AMD EPYC), summing to 69 s.", "r²SCAN+rVV10 relaxation in a fixed cell, 2 runs (6 k-points, cell with vacuum): 78 s (42 atoms, 7 steps) and 3.6 min (56 atoms, 17 steps) on 16 vCPUs (AMD EPYC).", "r²SCAN+rVV10 single point with band energies (56 atoms, 15 k-points, bands at 22 k-points, cell with vacuum): 3.2 min on 16 vCPUs (AMD EPYC).", "r²SCAN+rVV10 single point with band energies, 2 runs (7 atoms, bands at 1 k-point): 8 s (45 k-points) and 16 s (100 k-points) on 4 vCPUs (AMD EPYC).", "HSE06 single point with band energies (7 atoms, 100 k-points, bands at 2 k-points): 40 s on 16 vCPUs (AMD EPYC).", "HSE06 single point (42 atoms, 6 k-points, cell with vacuum): 3.3 min on 16 vCPUs (AMD EPYC).", "Together these used 17 vCPU-hours.", "These runs were for 11 cuts of its faces together."]}}